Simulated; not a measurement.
{"property": "core-level binding energies and their shifts (XPS)", "surface": "bare Si(100), with buckled dimers (p(2×2))", "species": "SiH2(NEt2)2 (bis(diethylamino)silane), adsorbed whole. 2 of its N are each bonded to 1 Si of the surface; its Si is bonded to 1 Si of the surface.", "structure_from": "r²SCAN+rVV10 in our DFT code relaxed it, after a search with a learned potential. It's the lowest structure found in which the adsorbate stays whole, but the search also met a lower product of a reaction. In that functional it lies at -2.66 eV from the clean slab and the free adsorbate.", "series": ["Core levels after adsorption of the disubstituted silanes, SiH2X2, on bare Si(100), with buckled dimers (p(2×2)), changing the group X", "Core levels after adsorption of SiH2(NEt2)2 on the bare (100) faces of group IV, changing the crystal", "Core levels after adsorption of SiH2(NEt2)2 on Si(100), changing how the surface is ended"], "slab": "The slab was cut from the bulk crystal, with 7 atomic layers and an H-capped back. The lowest 2 layers and their H are held. Its pattern was then repeated in a wider cell. Here its cell has 113 Si, 54 H, 8 C and 2 N in all, on 2.36 nm², which makes 0.42 of the added species per nm². The p(2×2) buckling stands in for the real face's closely related c(4×2).", "definition": "A binding energy is the energy that takes one electron out of that atom's core shell, with the other electrons relaxed and the nuclei held, as in the main line of an X-ray photoelectron spectrum (XPS). It counts from the clean face's vacuum level, with the substrate's own lines held where they are on the clean face, as spectra are aligned in practice. A measured spectrum counts from the sample's Fermi level, and so lies several eV lower, so it's the distances between the lines here, the substrate's included, that compare with one. A shift is this line less the other, so that a positive one is a higher binding energy. Its initial-state part is the change in the depth of the shell's Kohn–Sham level without a hole, and its final-state part is the rest, which is negative where the hole is better screened. Satellites, multiplets and vibrations are left out.", "method": "Plane-wave PAW DFT in VASP 6.6.1, in r²SCAN, HSE06 and PBEsol, all on that one structure, with a cutoff of 450 eV, real-space projectors, Gaussian smearing of 0.05 eV, a shifted 2×2 mesh, and the Coulomb kernel cut off across the vacuum. The PAW files are Si_GW, H, C and N_GW. Each energy is the difference of two self-consistent total energies, with and without the hole (ΔSCF). The hole is spherical and has no spin, and the rest of the core is frozen. The runs have no spin. The electron leaves the slab. Our own classical correction turns the thin slab, with a hole in every cell, into a thick solid with one hole. It treats the hole as a charge in a layered dielectric (after Komsa and Pasquarello, Phys. Rev. Lett. 110, 095505, 2013), whose permittivity is the slab's own answer to a field in r²SCAN. With a hole the bands' fillings are held, with few or no empty bands, so VASP's warnings of too few bands and of their order are expected. The energy is minimised until a step gains under 3 meV, or for at most 16 steps (twice, if those still gain over 30), in PBEsol from the ground state's orbitals, and then in each other functional from the last one's. That aims at the state which grows out of the ground state, though where the hole pulls an empty level down, electrons can drift into it. HSE06 took one point of that mesh, plus r²SCAN's change from there to the whole mesh. Charges are Bader's, from critic2, and count the hole's own. They're only a rough guide to a shift, since a hole makes its atom's basin swell, and the border between two atoms of one element moves easily. So a species' gain of Bader electrons overstates what the hole draws from the slab, most of all where its atom is bonded to the surface. A bond here is a distance within about 0.4 Å of the sum of two covalent radii.", "scale": "The calculation gives only differences, so each functional is made to match one measured line of each element, which no shift depends on: Si 2p3/2 at 107.1 eV in SiH4 gas (our estimate from the 107.3 eV that Ozaki et al., 2016 give for Si 2p, which we take for the doublet's centre); N 1s at 405.52 eV in NH3 gas (as given by Jana and Herbert, 2023); C 1s at 290.84 eV in CH4 gas (as given by Wang and Chong, 2025).", "known_errors": "Our lab check was on bare and ended faces of Si, Ge, diamond and SiC, small organic molecules on Si and Ge, and bare III–V faces. r²SCAN missed 31 measured shifts between two lines of one element in one sample by 0.12 eV on average, or 25% of their mean size (HSE06 by 0.12 eV and PBEsol by 0.14 eV), and by 0.6 at most, and had the right sign in 24 of the 25 of 0.2 eV or more. It missed 6 distances between lines of unlike elements by 0.17 eV on average, or 0.06% (HSE06 by 0.16 eV and PBEsol by 0.24 eV), and by 0.3 at most. In a change of those from one species or surface to another it missed by 0.23 eV, or 25% of the changes' mean size. That met our own marks. It had no case like this one, with such a species on this sort of substrate, so these values' errors may be larger. On the molecules by which we chose the PAW files, r²SCAN's shifts differed on average from those of all-electron PySCF, whose whole core relaxes, by 0.18 eV for Si (7%; 6 molecules; 0.11 eV in the final-state part alone), 0.04 eV for N (1%; 8 molecules; 0.02 eV in the final-state part alone) and 0.05 eV for C (1%; 10 molecules; 0.03 eV in the final-state part alone). In tests on a few insulators and semiconductors, a line moved by 0.03 eV on average and 0.16 at most with the holes twice as far apart, at the same coverage (21 holes, in PBEsol); by 0.03 eV on average and 0.10 at most with a thicker slab (9 holes, in PBEsol); by 0.01 eV on average and 0.08 at most with a finer k-mesh (15 holes, in PBEsol); by 0.03 eV on average and 0.13 at most with a cutoff of 600 eV and exact projectors (9 holes, in r²SCAN). No shift of a surface species from a free molecule was checked against measurements, and such a one also has the error of the face's vacuum level. The lines are for this coverage, and include the field of the species in the other cells. In three PBEsol tests outside metals, a quarter of the coverage moved a line by 0.14 to 0.37 eV, or 14 to 27% of the species' change to the vacuum level. A line also depends on its structure: bonds 0.02 Å shorter moved one molecule's Hf 4f by 0.22 eV.", "doubts_on_the_structure": ["It counts as whole, but has 2 Si–N bonds stretched by over 18%, and so has gone part of the way to a reaction."], "substrate": {"about": "Its own lines are of a hole on one atom near the clean slab's middle, which is only 4 Å under its outermost atoms, moved by their initial-state shifts to the mean of that element's atoms there.", "binding_energy_eV": {"Si 2p3/2": {"r²SCAN": 104.24, "HSE06": 104.29, "PBEsol": 104.34}}, "standard_deviation_of_those_atoms'_levels_in_r²SCAN_eV": {"Si": 0.17}, "electronic_permittivity_in_the_slab's_middle_in_r²SCAN": 12.9, "change_of_the_vacuum_level_from_the_clean_face's_in_r²SCAN_eV": -0.8}, "lines": [{"line": "Si 2p3/2", "atom": "Si1", "which_is": "Si in SiH2(NEt2)2, bonded to 2 H and 2 N, and to Si of the surface", "atoms_like_it_with_itself": 1, "bond_lengths_ang": {"H": [1.48, 1.5], "N": [2.08, 2.15], "surface Si": [2.38]}, "height_over_the_clean_face's_outermost_heavy_atom_ang": 1.6, "binding_energy_eV": {"r²SCAN": 105.39, "HSE06": 105.49, "PBEsol": 105.34}, "shifts": [{"from": "the substrate's own line", "eV": {"r²SCAN": 1.15, "HSE06": 1.19, "PBEsol": 1.0}, "initial-state_part_in_r²SCAN_eV": 0.65, "final-state_part_in_r²SCAN_eV": 0.5}, {"from": "free SiH2(NEt2)2's Si bonded to 2 H and 2 N", "eV": {"r²SCAN": -0.73, "HSE06": -0.67, "PBEsol": -0.73}, "initial-state_part_in_r²SCAN_eV": 1.81, "final-state_part_in_r²SCAN_eV": -2.54}], "in_r²SCAN": {"bader_charge_without_and_with_the_hole_e": [1.95, 0.94], "species'_gain_of_bader_electrons_with_the_hole": 0.89, "correction_for_the_hole's_images_already_included_eV": 1.38}}, {"line": "N 1s", "atom": "N2", "which_is": "N in SiH2(NEt2)2, bonded to 2 C and Si, and to Si of the surface", "atoms_like_it_with_itself": 2, "bond_lengths_ang": {"C": [1.49, 1.5], "Si": [2.15], "surface Si": [1.88]}, "height_over_the_clean_face's_outermost_heavy_atom_ang": 1.4, "binding_energy_eV": {"r²SCAN": 403.98, "HSE06": 403.99, "PBEsol": 404.06}, "shifts": [{"from": "free SiH2(NEt2)2's N bonded to 2 C and Si", "eV": {"r²SCAN": 0.44, "HSE06": 0.42, "PBEsol": 0.35}, "initial-state_part_in_r²SCAN_eV": 2.66, "final-state_part_in_r²SCAN_eV": -2.22}], "in_r²SCAN": {"bader_charge_without_and_with_the_hole_e": [-1.53, -1.33], "species'_gain_of_bader_electrons_with_the_hole": 0.47, "correction_for_the_hole's_images_already_included_eV": 1.42}}, {"line": "C 1s", "atom": "C3", "which_is": "C in SiH2(NEt2)2, bonded to 2 H, N and C", "atoms_like_it_with_itself": 4, "bond_lengths_ang": {"H": [1.09, 1.1], "N": [1.49], "C": [1.52]}, "height_over_the_clean_face's_outermost_heavy_atom_ang": 1.3, "binding_energy_eV": {"r²SCAN": 290.59, "HSE06": 290.6, "PBEsol": 290.52}, "shifts": [{"from": "free SiH2(NEt2)2's C bonded to 2 H, N and C", "eV": {"r²SCAN": -0.57, "HSE06": -0.6, "PBEsol": -0.66}, "initial-state_part_in_r²SCAN_eV": 1.32, "final-state_part_in_r²SCAN_eV": -1.89}], "in_r²SCAN": {"bader_charge_without_and_with_the_hole_e": [0.33, -0.77], "species'_gain_of_bader_electrons_with_the_hole": 0.27, "range_of_the_like_atoms'_initial-state_shifts_from_this_one_eV": [-0.02, 0.1], "correction_for_the_hole's_images_already_included_eV": 1.43}}, {"line": "C 1s", "atom": "C4", "which_is": "C in SiH2(NEt2)2, bonded to 3 H and C", "atoms_like_it_with_itself": 4, "bond_lengths_ang": {"H": [1.09, 1.09, 1.09], "C": [1.52]}, "height_over_the_clean_face's_outermost_heavy_atom_ang": 2.5, "binding_energy_eV": {"r²SCAN": 290.09, "HSE06": 290.07, "PBEsol": 290.02}, "shifts": [{"from": "free SiH2(NEt2)2's C bonded to 3 H and C", "eV": {"r²SCAN": -0.11, "HSE06": -0.14, "PBEsol": -0.21}, "initial-state_part_in_r²SCAN_eV": 1.29, "final-state_part_in_r²SCAN_eV": -1.4}], "in_r²SCAN": {"bader_charge_without_and_with_the_hole_e": [-0.04, -1.11], "species'_gain_of_bader_electrons_with_the_hole": 0.25, "range_of_the_like_atoms'_initial-state_shifts_from_this_one_eV": [-0.16, 0.04], "correction_for_the_hole's_images_already_included_eV": 1.57}}, {"line": "Si 2p3/2", "atom": "Si5", "which_is": "surface Si bonded to 3 Si, and to N of the species", "atoms_like_it_with_itself": 2, "bond_lengths_ang": {"Si": [2.35, 2.4, 2.43], "species N": [1.88]}, "height_over_the_clean_face's_outermost_heavy_atom_ang": -0.3, "binding_energy_eV": {"r²SCAN": 104.7, "HSE06": 104.75, "PBEsol": 104.77}, "shifts": [{"from": "the substrate's own line", "eV": {"r²SCAN": 0.45, "HSE06": 0.46, "PBEsol": 0.43}, "initial-state_part_in_r²SCAN_eV": 0.35, "final-state_part_in_r²SCAN_eV": 0.1}], "in_r²SCAN": {"bader_charge_without_and_with_the_hole_e": [0.52, -0.45], "range_of_the_like_atoms'_initial-state_shifts_from_this_one_eV": [0.0, 0.05], "correction_for_the_hole's_images_already_included_eV": 1.28}}, {"line": "Si 2p3/2", "atom": "Si6", "which_is": "surface Si bonded to 3 Si, and to Si of the species", "atoms_like_it_with_itself": 1, "bond_lengths_ang": {"Si": [2.33, 2.36, 2.38], "species Si": [2.38]}, "height_over_the_clean_face's_outermost_heavy_atom_ang": -0.4, "binding_energy_eV": {"r²SCAN": 104.21, "HSE06": 104.3, "PBEsol": 104.31}, "shifts": [{"from": "the substrate's own line", "eV": {"r²SCAN": -0.03, "HSE06": 0.01, "PBEsol": -0.03}, "initial-state_part_in_r²SCAN_eV": -0.04, "final-state_part_in_r²SCAN_eV": 0.01}], "in_r²SCAN": {"bader_charge_without_and_with_the_hole_e": [-0.11, -1.46], "correction_for_the_hole's_images_already_included_eV": 1.3}}], "agreement_of_the_functionals": {"shifts_whose_sign_they_agree_on": 6, "shifts_whose_sign_they_disagree_on": 0, "other_shifts_within_0.1_eV_of_zero_in_one_or_more": 1, "their_mean_span": "0.09 eV, or 17% of the shifts' mean size"}, "clean_face's_top_atoms'_binding_energies_in_r²SCAN_eV": ["Si bonded to 3 Si, 0.0 Å deep: 103.74", "Si bonded to 4 Si, 1.5 Å deep: 104.27", "Si bonded to 3 Si, 0.7 Å deep: 104.46"], "structure": {"about": "In Å, with z along the outward normal. The atoms with lines are numbered, and the rest of the species and the slab's nearest atoms follow.", "cell_ang": [[15.375, 0.0, 0.0], [0.0, 15.375, 0.0], [0.0, 0.0, 24.0]], "atoms": ["Si1 0.00 0.00 0.00", "N2 1.74 -1.24 -0.23", "C3 1.44 -2.70 -0.29", "C4 0.74 -3.26 0.93", "Si5 2.43 -0.60 -1.87", "Si6 -1.14 -0.71 -1.96", "H 1.03 1.07 -0.16", "H -0.19 -0.40 1.41", "C -0.49 2.97 1.95", "C -0.70 2.91 0.45", "N -1.29 1.64 -0.07", "C -2.66 1.38 0.47", "C -2.76 0.58 1.75", "H -1.43 3.00 2.50", "H 0.09 2.11 2.30", "H 0.06 3.87 2.19", "H -1.34 3.74 0.13", "H 0.26 3.04 -0.05", "H -3.16 2.35 0.57", "H -3.21 0.84 -0.30", "H -2.15 0.97 2.56", "H -2.48 -0.46 1.59", "H -3.81 0.59 2.07", "C 3.83 -1.74 1.11", "C 2.58 -0.89 0.95", "H 4.46 -1.70 0.22", "H 3.61 -2.78 1.33", "H 4.43 -1.34 1.94", "H 1.96 -0.98 1.85", "H 2.85 0.16 0.84", "H 0.80 -2.85 -1.17", "H 2.36 -3.25 -0.49", "H 1.33 -3.15 1.84", "H -0.24 -2.80 1.09", "H 0.58 -4.33 0.77", "Si -1.31 1.65 -1.96", "Si 2.54 1.81 -1.60", "Si 0.68 -1.29 -3.29", "Si -3.17 -1.36 -3.00", "Si 4.46 -1.32 -2.94", "Si -5.23 1.82 -1.69", "Si 6.38 -0.79 -1.62", "Si 2.55 -5.95 -1.61", "Si -5.20 -0.41 -2.30", "Si 0.70 2.30 -3.04", "Si -3.32 2.30 -3.03", "Si 0.73 -5.38 -3.06", "Si 0.64 -3.38 -4.37", "Si 0.62 0.58 -4.65", "Si 4.44 0.45 -4.52", "Si -3.20 0.49 -4.53"]}, "run_times": ["the ground state of a slab in VASP, in PBEsol and then r²SCAN, with its answer to a field (177 atoms): 1,139 s on 32 vCPUs (AMD EPYC).", "the ground state of a slab in VASP, in PBEsol and then r²SCAN and then HSE06 (177 atoms): 2,668 s on 16 vCPUs (AMD EPYC).", "a core hole of a slab in VASP, in PBEsol and then r²SCAN, 6 runs (177 atoms): 385 to 533 s each on 32 vCPUs (AMD EPYC, Intel Xeon).", "a core hole of a slab in VASP, in PBEsol and then r²SCAN and then HSE06, 6 runs (177 atoms): 1,541 to 2,139 s each on 16 vCPUs (AMD EPYC, Intel Xeon)."]}